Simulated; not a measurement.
{"formula": "Hf2C", "space_group": "Fd-3m", "property": "dilute substitutional solute", "of": {"solute": "Si"}, "method": {"name": "r²SCAN supercell, relaxed in a fixed cell and corrected for its strain", "program": "dft", "known_error": "In pure non-magnetic metals, plain r²SCAN missed 22 measured heats of solution by 0.13 eV on average and up to 0.5, 32 changes of volume by 0.6 Å³ and up to 3.8, with transition metals' the worst, and 18 bindings with a vacancy by 0.07 eV and up to 0.2, and all three heats at saturation were 0.3 to 0.7 eV too high; no compound was checked."}, "notes": ["One atom of Si took the place of one of C or Hf in a supercell of 72 atoms that repeats every 11.3 Å, and the atoms were relaxed in the fixed cell. Each of two unlike sites was calculated.", "The values leave out spin–orbit coupling."], "caution": "Some of these results are doubtful; see the notes after them.", "values": {"replaces": "C", "heat_of_solution_from_its_element_eV": 0.53, "chemical_potential_of_the_replaced_atom_for_that_heat_from_its_element_eV": -2.32, "heat_of_solution_at_saturation_eV": 2.9, "change_of_volume_Å3_per_solute_atom": 12.4}, "structure": {"origin_choice": 2, "cell": {"a": 9.244}, "sites": [["Hf", "32e", 0.2445, 0.2445, 0.2445], ["C", "16c", 0, 0, 0]], "relaxed_in": "r²SCAN", "starting_structure": "a calculated one from the Alexandria database"}, "ground_state": {"method": "r²SCAN", "program": "dft", "energy_above_hull_meV_per_atom": 8, "magnetic_order": "none"}, "notes_on_the_results": {"notes": ["Its heat of solution on C is 0.53 eV, counted from Si (space group Fd-3m). That is for the growth of the host that favours the solute most, with a chemical potential, counted from the element at 0 K, of −2.32 eV for C, in equilibrium with elemental Hf and solid Hf₃C₂ from Alexandria. The heat would be 3.06 eV on Hf, in the growth that favours each. At saturation the heat on C is 2.90 eV, with chemical potentials, counted from the elements at 0 K, of −2.37 eV for Si and −2.32 eV for C, in equilibrium with elemental Hf, solid Hf₃C₂ from Alexandria and solid Hf₂Si from the Materials Project. That heat depends on how stable solid Hf₃C₂ really is, for which only a predicted structure was used. The higher the heat at saturation, the less dissolves.", "With the Si on C, relaxing moves the nearest atoms: 6 Hf by 0.21 Å outwards. The Si stays on the site, and as nearest neighbours has 6 Hf at 2.47 Å. By the cell's stress and the host's bulk modulus, each atom of Si would swell the crystal by 12.4 Å³, or 75% of a mean atom's volume. For the fixed cell's strain, 0.05 eV has been taken off its energy there. For a large misfit, larger cells changed the heats by up to 0.2 eV in our three tests, and may change them by more. This state has no moments, and no run started with one on the solute.", "On Hf the Si would change the volume by −6.9 Å³, and has 3 C at 2.00 Å.", "No site between the atoms was calculated. Each cell was relaxed again after the Si had been pushed 0.3 Å off its place, so that no symmetry could hold it. That gained no more than 0.02 eV. A lower form may still have been missed. Zero-point motion and the entropy of vibrations are left out."]}, "run_times": {"this_property": ["Choice of a supercell: 2 s on 16 vCPUs (Intel Xeon).", "r²SCAN single point, 3 runs (12 atoms, 750 k-points): 2.1 to 2.7 min each on 4 vCPUs (Intel Xeon), summing to 7.1 min.", "r²SCAN single point, 2 runs (72 atoms, 5×5×5 k-mesh): 8.9 to 33 min each on 16 vCPUs (Intel Xeon).", "r²SCAN relaxation in a fixed cell, 6 runs (72 atoms, 18 k-points): from 49 s (4 steps) to 7.2 min (5 steps) on 16 vCPUs, summing to 15 min.", "Together these used 16 vCPU-hours.", "Its runs, timed or not, include those on the perfect crystal, but not any shared ones behind its elements' energies and its competing phases."]}}